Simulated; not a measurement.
{"formula": "RbAu(SO4)2", "space_group": "P-1", "property": "Seebeck coefficient against doping and temperature", "of": {"carriers": "electrons"}, "method": {"name": "Boltzmann equation at a constant relaxation time, on r²SCAN's bands with spin–orbit coupling", "program": "The DFT code and BoltzTraP2 26.3.1", "known_error": "In our only tests with gaps over 1 eV in r²SCAN, on three oxides and TiCoSb, whose gaps reach 2.2 eV, it fell short of all 14 measured coefficients, typically by a third. Our checks add no k-points between the lines that a note describes, so a value can occasionally be off by several times what they show, above all where many bands cross near an edge, as in a supercell."}, "notes": ["Each mass is that of one parabolic band with as many electrons and the same conductivity or Seebeck coefficient.", "While one sign of carrier conducts, the coefficient depends on how the relaxation time changes with energy, and not on its length. The second set of values has scattering in proportion to the density of states, which in doped crystals missed measurements by more, nearly always falling short, and sometimes had the wrong sign.", "Doping only moves the Fermi level in the static crystal's bands, which is crude at 10²¹ per cm³. Phonon drag and polarons are left out, and whether the crystal can be so doped or so heated isn't calculated.", "The remaining notes are on the crystal's structure and ground state.", "In our tests on compounds of Rh, Ir, Pd, Pt or Au with oxygen or a halogen, the gap in r²SCAN was typically 30 to 50% narrower than HSE06's, which may itself be too wide."], "caution": "Some of these results are doubtful; see the notes after them.", "structure": {"cell": {"a": 4.221, "b": 5.041, "c": 8.89, "alpha": 78.09, "beta": 89.04, "gamma": 74.19}, "sites": [["Rb", "1a", 0, 0, 0], ["Au", "1g", 0, 0.5, 0.5], ["S", "2i", 0.456, 0.614, 0.7363], ["O", "2i", 0.2162, 0.7369, 0.5951], ["O", "2i", 0.2474, 0.6015, 0.313], ["O", "2i", 0.3226, 0.4498, 0.8604], ["O", "2i", 0.4558, 0.1469, 0.2309]], "relaxed_in": "r²SCAN", "starting_structure": "a measured one from the Crystallography Open Database"}, "values": {"net_doping_per_cm3": [1e+18, 1e+19, 1e+20, 1e+21], "seebeck_coefficient_microvolt_per_K": {"300 K": [-790, -591, -393, -192], "600 K": [-806, -607, -408, -204], "900 K": [-807, -609, -410, -205]}, "seebeck_coefficient_with_scattering_by_density_of_states_microvolt_per_K": {"300 K": [-785, -586, -389, -197], "600 K": [-812, -613, -415, -212], "900 K": [-812, -614, -415, -210]}, "seebeck_coefficient_by_axis_microvolt_per_K": {"best conducting": {"300 K": [-801, -602, -404, -204], "600 K": [-814, -615, -416, -212], "900 K": [-813, -614, -415, -210]}, "second": {"300 K": [-767, -568, -369, -163], "600 K": [-780, -582, -383, -177], "900 K": [-787, -588, -389, -183]}, "third": {"300 K": [-762, -564, -365, -162], "600 K": [-789, -590, -391, -187], "900 K": [-796, -598, -399, -194]}}, "conductivity_over_relaxation_time_1e18_per_ohm_m_s": {"300 K": [0.0014, 0.014, 0.14, 1.2], "600 K": [0.00082, 0.0082, 0.082, 0.76], "900 K": [0.00059, 0.0058, 0.058, 0.54]}, "conductivity_over_relaxation_time_by_axis_1e18_per_ohm_m_s": {"best conducting": {"300 K": [0.0029, 0.029, 0.28, 2.6], "600 K": [0.0018, 0.018, 0.18, 1.7], "900 K": [0.0014, 0.013, 0.13, 1.3]}, "second": {"300 K": [0.0011, 0.011, 0.11, 0.94], "600 K": [0.00054, 0.0054, 0.053, 0.47], "900 K": [0.00034, 0.0034, 0.034, 0.3]}, "third": {"300 K": [0.00019, 0.0019, 0.018, 0.16], "600 K": [9.2e-05, 0.00092, 0.0091, 0.081], "900 K": [6.1e-05, 0.00061, 0.0061, 0.055]}}, "fermi_level_above_the_conduction_band_bottom_eV": {"300 K": [-0.2, -0.14, -0.08, -0.01], "600 K": [-0.43, -0.31, -0.19, -0.07], "900 K": [-0.67, -0.49, -0.31, -0.12]}, "conductivity_mass_in_electron_masses": {"300 K": [20, 20, 21, 23], "600 K": [34, 34, 35, 37], "900 K": [48, 48, 49, 52]}, "seebeck_mass_in_electron_masses": {"300 K": [9.9, 9.9, 9.8, 9.0], "600 K": [5.6, 5.6, 5.5, 5.0], "900 K": [3.8, 3.8, 3.7, 3.3]}, "highest_power_factor_over_relaxation_time_1e10_W_per_m_K2_s": {"300 K": 4.6, "600 K": 3.1, "900 K": 2.3}, "doping_at_that_power_factor_per_cm3": {"300 K": 1e+21, "600 K": 1e+21, "900 K": 1e+21}, "seebeck_coefficient_at_that_power_factor_microvolt_per_K": {"300 K": -196, "600 K": -204, "900 K": -205}, "gap_of_these_bands_eV": 2.27}, "ground_state": {"method": "r²SCAN", "program": "dft", "energy_above_hull_meV_per_atom": 0, "magnetic_order": "none"}, "notes_on_the_results": {"notes": ["The electrons are so heavy that they may hop rather than move in bands, which the calculation assumes.", "The bands have a gap of 2.27 eV, against a gap of 2.22 eV without spin–orbit coupling.", "Within 0.3 eV of their bottom, the conduction bands have minima at a point near k = (0.19, 0.15, 0.35) (2 valleys). Here k is in the reciprocal axes of the conventional cell. Valleys with a barrier of under 15 meV between them count as one. Where two bands cross, the interpolation can make the crossing look like a valley.", "The sums count the calculated bands' states within 1.2 eV of the band edges, with BoltzTraP2's limit on the Fermi function's argument (fd._FD_XMAX) set to 60. For the second set, our script finds the mean squared velocity at each energy in bins of 0.005 meV, on up to eight randomly shifted k-meshes.", "BoltzTraP2 interpolated the bands from 1,284 k-points that symmetry leaves distinct, and misses further points near the edges by about 1 meV. The crystal's lattice planes lie up to 8.7 Å apart, so each k-point near a band edge was put on a line of 16 across the zone, at right angles to those planes. As a check, the sums were repeated with lines of half as many, and with a Fourier series that is smoother from one line to the next, each time with other random shifts. That changes the given tables of Seebeck coefficients and conductivities by 1% or less, with a coefficient's size taken as at least 86 μV/K and at most 500.", "The values without an axis are for grains of all orientations side by side. In so low a symmetry the axes are the conductivity's principal ones, which are found anew at each doping and temperature. It can conduct under 5% as well along the third as it does at best, so the coefficient there is of little use.", "The highest power factor is sought among the dopings of 10¹⁷ to 10²¹ per cm³ that give the coefficient the carriers' own sign, and leave the Fermi level within 0.5 eV of the gap. At 600 and 900 K it is still rising at one of those limits."]}, "run_times": {"this_property": ["r²SCAN+SOC single point with band energies, 2 runs (12 atoms, 60 k-points): 20 s (bands at 101 k-points) and 23 s (bands at 122 k-points) on 16 vCPUs (AMD EPYC).", "r²SCAN+SOC single point with band energies, 5 runs (12 atoms, 60 k-points): from 32 s to 79 s (both of those: bands at 221 k-points) on 16 vCPUs (Intel Xeon), summing to 4.5 min.", "BoltzTraP2, band interpolation and Boltzmann transport, 3 runs (12 atoms, 7 bands): from 17 s (644 irreducible k-points) to 29 s (1,284 irreducible k-points) on 4 vCPUs (Intel Xeon), summing to 75 s.", "BoltzTraP2, band interpolation and search for valleys (12 atoms, 7 bands, 183 irreducible k-points): 3 s on 4 vCPUs (AMD EPYC).", "Together these used 89 vCPU-minutes."]}}